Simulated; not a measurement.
{"material": "amorphous SiO₂/largely crystalline HfO₂ with an oxide layer of 75% Ba and 25% Po", "family": "dipole layers between amorphous silica and largely crystalline hafnia", "design": {"dopant": "Ba", "codopant": "Po", "share": 25}, "added_cations_1e14_per_cm2": {"Ba": 5.44, "Po": 1.81}, "method": "Learned potentials made this structure. NEP89 quenched the two films, and PET-MAD relaxed them, and then, with every mass set to 25 u, melted the middle of the stack at 5000 K, held it at 3200 K for 4.5 ps, cooled it to 1400 K in 9 ps and then to 100 K, and relaxed it. r²SCAN at 500 eV (PAW, Γ point, dipole correction) then relaxed it for up to 12 steps, towards 0.12 eV/Å. Atoms tagged 0 stayed where the potentials put them, and those tagged 2 moved as one body. The undoped stacks' and crystalline oxides' values were calculated beforehand in the DFT code, with the same PAW files. A threshold shift is the vacuum step of a blank, which is the same stack with a layer of HfO₂, less this stack's.", "check_against_measurements": "This method missed its check: for six elements, differences between mean shifts were 0.32 V off, where 0.25 was allowed and predicting no change gives 0.44. That supports a large change's direction, and not its size. The other quantities are unchecked. No measured shift was compared for Ba. No measured shift was compared for Po.", "limits": "There is no silicon channel, gate metal or fixed charge, and the layer was put at the interface by hand. The potentials have no explicit long-range electrostatics. PET-MAD's energies favour large dipoles more than r²SCAN's do, so it probably exaggerates differences between layers. The slab's free faces can set its gap. The melt's height is fixed by an assumed volume for each oxide, which the added thickness mostly repeats.", "note": "This is one small glass. Its step scatters from glass to glass by 0.6 to 1.2 V, depending on the layer, so only the mean of many is a prediction. A state's shares are as the DFT code divides it among the atoms, and another division would give other shares.", "zero_of_the_shifts": "The blank only adds HfO₂ to HfO₂, which should shift nothing, yet its vacuum step lies 0.26 ± 0.05 V from that of the stack with no layer, for an unknown cause. So the zero of these shifts is unsure by about that much, and those from the blank were mostly more negative than the measured ones.", "threshold_shift_of_all_cells_V": {"mean": -1.208, "standard_error": 0.083, "cells": 128, "mean_from_the_stack_with_no_layer": -0.944}, "r2SCAN": {"vacuum_step_hafnia_less_silica_eV": 1.292, "slab_gap_eV": 2.424, "highest_filled_state_shares": {"O": 0.93, "Si": 0.0, "Hf": 0.04, "Ba": 0.03, "Po": 0.0}, "lowest_empty_state_shares": {"O": 0.49, "Si": 0.02, "Hf": 0.04, "Ba": 0.02, "Po": 0.44}, "threshold_shift_V": -2.919, "largest_force_left_eV_per_angstrom": 0.094, "dopants": {"Ba": {"effective_coordination_number": 6.5, "oxygen_bond_angstrom": 2.721, "share_of_its_oxygens_on_Si": 0.15, "share_of_its_oxygens_on_Hf": 0.88}, "Po": {"effective_coordination_number": 3.68, "oxygen_bond_angstrom": 2.085, "share_of_its_oxygens_on_Si": 0.12, "share_of_its_oxygens_on_Hf": 0.88}}, "Si_O_Si_bridges": 44, "oxygens_on_one_Si": 8, "O_O_bonds": 0}, "structure_from_the_learned_potentials": {"cell_angstrom": [10.5, 10.5, 30.0], "elements": "O O O Si O Si Si Si O O O O O O Si O Si Si O O O O O O Si O Si O O Si Si Si O Si O O O Si Si O O O O O O O O Si O O O Si O Si O O O O O O Si O Si O Si O Si O Si O Si O O O O O O O Hf O O O O O O Hf Hf Hf O Hf O Hf O O Hf O O O O O O O O O O Hf O O Hf O O O O Hf O Hf Hf O O O O Hf O Hf O O Hf O O O Hf Hf O O Hf Hf Hf Hf O Hf Hf O O Hf O O Ba O Po Ba Ba O O O Ba O O O Ba O Ba Po", "tags": "101000111111111001111000110001010101111100111011101011100000001001110000112112112122122211111222121211211222112211112222212112211111212222212221111111111111111111", "positions_angstrom": [[3.227, 9.058, 14.791], [4.009, 0.845, 5.876], [9.18, 2.431, 14.005], [4.506, 9.771, 5.991], [3.148, 3.468, 6.343], [2.521, 4.906, 6.94], [3.151, 5.04, 9.898], [9.428, 2.936, 9.25], [6.103, 7.529, 11.512], [0.268, 7.057, 12.822], [2.019, 2.749, 12.066], [10.168, 9.549, 12.286], [1.664, 4.923, 10.538], [0.566, 7.363, 16.133], [7.907, 4.815, 15.923], [4.399, 2.02, 8.236], [7.486, 9.611, 6.182], [4.527, 2.266, 9.816], [4.555, 2.8, 13.022], [3.848, 1.255, 10.874], [8.972, 1.235, 11.655], [7.993, 0.663, 6.041], [10.472, 0.589, 6.425], [8.596, 8.468, 5.768], [5.978, 9.177, 11.567], [7.364, 9.793, 12.167], [9.773, 7.464, 6.324], [3.448, 8.718, 5.28], [9.188, 4.302, 8.453], [3.424, 1.93, 12.348], [3.411, 1.947, 6.938], [8.854, 10.106, 11.529], [0.634, 7.739, 5.434], [0.987, 3.56, 11.15], [2.069, 1.305, 7.596], [2.938, 0.686, 13.292], [2.234, 8.814, 12.307], [8.94, 2.719, 12.433], [0.724, 8.33, 11.966], [6.414, 5.148, 10.526], [2.666, 6.396, 6.232], [0.243, 10.16, 8.821], [8.839, 9.256, 10.099], [3.889, 3.675, 10.255], [9.038, 8.505, 14.969], [9.349, 5.873, 6.251], [5.775, 9.7, 10.025], [3.276, 9.595, 13.285], [0.613, 7.994, 10.358], [8.902, 1.745, 8.319], [6.1, 2.464, 10.149], [9.834, 4.478, 6.964], [4.019, 6.222, 10.596], [6.928, 3.629, 10.856], [0.412, 2.736, 9.851], [1.863, 9.152, 7.12], [10.144, 7.732, 7.9], [6.03, 9.548, 5.409], [9.42, 3.087, 6.159], [0.948, 4.583, 7.113], [9.185, 1.55, 6.719], [3.348, 5.159, 8.297], [5.584, 6.566, 10.308], [7.209, 9.273, 7.745], [2.166, 7.961, 6.005], [8.448, 3.322, 10.445], [10.168, 8.713, 9.253], [6.519, 4.051, 15.649], [1.078, 0.036, 7.481], [4.611, 9.432, 7.588], [5.838, 8.989, 8.543], [5.655, 7.423, 8.931], [5.694, 8.103, 16.502], [2.879, 6.52, 17.56], [1.677, 4.287, 24.668], [2.707, 0.714, 20.296], [6.52, 9.333, 19.022], [4.116, 0.778, 24.718], [9.803, 5.872, 20.384], [0.366, 2.224, 18.838], [1.712, 2.54, 22.711], [0.13, 1.574, 16.201], [1.676, 0.787, 24.664], [6.928, 7.782, 24.669], [5.785, 6.227, 18.76], [5.553, 4.281, 23.195], [0.305, 4.284, 23.193], [8.221, 6.03, 24.293], [3.135, 8.499, 20.347], [6.86, 2.699, 20.536], [0.261, 5.685, 18.703], [3.845, 7.673, 16.154], [0.231, 7.692, 21.021], [4.118, 4.28, 24.719], [5.553, 0.779, 23.196], [9.366, 0.783, 24.72], [3.968, 6.153, 15.085], [1.714, 9.532, 22.71], [1.94, 3.718, 16.499], [9.369, 4.282, 24.718], [8.297, 5.442, 14.416], [5.62, 7.76, 21.105], [9.684, 2.535, 22.903], [0.279, 0.671, 21.141], [2.778, 3.508, 19.447], [8.22, 9.53, 24.294], [9.69, 9.535, 22.905], [4.436, 2.53, 22.905], [9.228, 2.151, 17.738], [0.448, 4.296, 21.1], [6.963, 6.032, 22.709], [9.688, 6.032, 22.899], [8.116, 4.496, 20.434], [1.233, 5.581, 17.036], [7.886, 0.873, 16.874], [9.788, 6.764, 14.511], [8.218, 2.532, 24.295], [4.438, 9.529, 22.902], [6.964, 9.526, 22.712], [6.928, 4.284, 24.665], [1.678, 7.781, 24.662], [1.508, 9.617, 20.408], [1.714, 6.029, 22.706], [7.034, 7.61, 17.88], [4.802, 9.506, 12.622], [4.438, 6.03, 22.902], [0.302, 0.786, 23.195], [5.79, 0.806, 21.043], [5.823, 2.54, 18.858], [8.962, 3.811, 16.687], [4.804, 9.616, 20.253], [1.487, 2.476, 20.457], [9.37, 7.78, 24.715], [8.184, 1.661, 19.444], [0.305, 7.781, 23.19], [5.556, 7.779, 23.195], [2.969, 6.029, 24.291], [2.968, 2.531, 24.294], [4.118, 7.779, 24.719], [6.609, 6.013, 20.552], [2.969, 9.528, 24.293], [6.962, 2.53, 22.712], [6.925, 0.781, 24.665], [6.108, 0.785, 17.945], [8.814, 8.69, 17.846], [0.35, 5.083, 15.145], [6.574, 1.447, 14.545], [4.385, 10.26, 18.438], [0.692, 3.017, 14.881], [2.556, 1.184, 17.544], [5.574, 5.244, 13.565], [5.563, 4.311, 21.078], [8.191, 7.044, 19.841], [10.202, 3.767, 12.126], [3.002, 5.913, 20.405], [5.063, 1.434, 16.444], [0.889, 9.584, 18.485], [7.34, 3.348, 12.435], [4.59, 4.169, 17.371], [7.934, 6.162, 16.813], [8.586, 9.684, 20.467], [10.201, 9.272, 16.615]]}, "structure_after_r2SCAN": {"cell_angstrom": [10.5, 10.5, 30.0], "elements": "O O O Si O Si Si Si O O O O O O Si O Si Si O O O O O O Si O Si O O Si Si Si O Si O O O Si Si O O O O O O O O Si O O O Si O Si O O O O O O Si O Si O Si O Si O Si O Si O O O O O O O Hf O O O O O O Hf Hf Hf O Hf O Hf O O Hf O O O O O O O O O O Hf O O Hf O O O O Hf O Hf Hf O O O O Hf O Hf O O Hf O O O Hf Hf O O Hf Hf Hf Hf O Hf Hf O O Hf O O Ba O Po Ba Ba O O O Ba O O O Ba O Ba Po", "tags": "101000111111111001111000110001010101111100111011101011100000001001110000112112112122122211111222121211211222112211112222212112211111212222212221111111111111111111", "positions_angstrom": [[3.145, 8.902, 14.779], [4.009, 0.845, 5.876], [9.053, 2.295, 14.039], [4.506, 9.771, 5.991], [3.148, 3.468, 6.343], [2.521, 4.906, 6.94], [3.121, 5.008, 9.91], [9.401, 2.936, 9.261], [6.094, 7.492, 11.49], [0.017, 6.94, 12.859], [1.969, 2.667, 12.056], [10.058, 9.468, 12.317], [1.641, 4.875, 10.573], [0.283, 7.144, 16.183], [7.628, 4.56, 15.936], [4.399, 2.02, 8.236], [7.486, 9.611, 6.182], [4.489, 2.227, 9.83], [4.479, 2.563, 13.035], [3.759, 1.183, 10.814], [8.921, 1.199, 11.635], [7.993, 0.663, 6.041], [10.472, 0.589, 6.425], [8.596, 8.468, 5.768], [5.909, 9.128, 11.563], [7.28, 9.773, 12.162], [9.773, 7.464, 6.324], [3.448, 8.718, 5.28], [9.188, 4.302, 8.453], [3.32, 1.763, 12.326], [3.411, 1.947, 6.938], [8.779, 10.076, 11.539], [0.634, 7.739, 5.434], [0.933, 3.511, 11.188], [2.069, 1.305, 7.596], [2.758, 0.499, 13.191], [2.096, 8.587, 12.353], [8.865, 2.64, 12.49], [0.558, 8.191, 12.024], [6.368, 5.102, 10.494], [2.666, 6.396, 6.232], [0.243, 10.16, 8.821], [8.793, 9.276, 10.078], [3.858, 3.643, 10.26], [8.724, 8.253, 15.004], [9.349, 5.873, 6.251], [5.745, 9.688, 10.021], [3.153, 9.423, 13.273], [0.496, 7.933, 10.387], [8.902, 1.745, 8.319], [6.056, 2.41, 10.17], [9.834, 4.478, 6.964], [3.994, 6.199, 10.582], [6.888, 3.587, 10.859], [0.378, 2.723, 9.855], [1.863, 9.152, 7.12], [10.144, 7.732, 7.9], [6.03, 9.548, 5.409], [9.42, 3.087, 6.159], [0.948, 4.583, 7.113], [9.185, 1.55, 6.719], [3.348, 5.159, 8.297], [5.565, 6.534, 10.297], [7.209, 9.273, 7.745], [2.166, 7.961, 6.005], [8.388, 3.32, 10.404], [10.134, 8.719, 9.269], [6.202, 3.861, 15.651], [1.078, 0.036, 7.481], [4.611, 9.432, 7.588], [5.838, 8.989, 8.543], [5.655, 7.423, 8.931], [5.406, 7.656, 16.574], [2.61, 6.26, 17.582], [1.298, 3.865, 24.756], [2.331, 0.314, 20.381], [6.194, 8.917, 19.082], [3.737, 0.356, 24.806], [9.464, 5.478, 20.48], [-0.013, 1.833, 18.941], [1.333, 2.118, 22.8], [-0.123, 1.352, 16.272], [1.297, 0.365, 24.753], [6.55, 7.36, 24.757], [5.503, 5.789, 18.824], [5.175, 3.859, 23.283], [-0.074, 3.862, 23.281], [7.843, 5.608, 24.381], [2.777, 8.116, 20.358], [6.441, 2.293, 20.627], [-0.026, 5.37, 18.804], [3.552, 7.411, 16.156], [-0.123, 7.304, 21.092], [3.74, 3.858, 24.807], [5.174, 0.357, 23.284], [8.988, 0.361, 24.809], [3.619, 5.942, 15.011], [1.335, 9.11, 22.799], [1.686, 3.507, 16.639], [8.99, 3.86, 24.806], [8.027, 5.215, 14.441], [5.239, 7.334, 21.167], [9.306, 2.113, 22.991], [-0.106, 0.254, 21.212], [2.413, 3.088, 19.583], [7.841, 9.108, 24.382], [9.311, 9.113, 22.993], [4.058, 2.108, 22.993], [8.906, 1.831, 17.814], [0.075, 3.889, 21.175], [6.585, 5.61, 22.798], [9.309, 5.61, 22.988], [7.758, 4.075, 20.506], [0.928, 5.377, 17.13], [7.709, 0.43, 16.925], [9.526, 6.554, 14.564], [7.84, 2.11, 24.384], [4.06, 9.107, 22.991], [6.586, 9.104, 22.8], [6.549, 3.862, 24.754], [1.299, 7.359, 24.75], [1.14, 9.213, 20.491], [1.336, 5.607, 22.794], [6.73, 7.202, 18.0], [4.673, 9.383, 12.564], [4.06, 5.608, 22.991], [-0.076, 0.364, 23.283], [5.439, 0.383, 21.108], [5.371, 2.134, 18.956], [8.573, 3.446, 16.693], [4.464, 9.194, 20.307], [1.108, 2.083, 20.588], [8.991, 7.358, 24.803], [7.721, 1.269, 19.412], [-0.074, 7.359, 23.278], [5.178, 7.357, 23.284], [2.59, 5.607, 24.379], [2.59, 2.109, 24.382], [3.74, 7.357, 24.807], [6.268, 5.589, 20.656], [2.591, 9.106, 24.381], [6.583, 2.108, 22.801], [6.546, 0.359, 24.754], [5.854, 0.413, 18.038], [8.516, 8.276, 17.976], [0.019, 4.806, 15.261], [6.448, 1.275, 14.645], [4.108, 9.906, 18.48], [0.499, 2.796, 15.035], [2.297, 0.917, 17.741], [5.338, 5.062, 13.592], [5.194, 3.898, 21.15], [7.84, 6.638, 19.94], [10.132, 3.677, 12.153], [2.65, 5.526, 20.524], [4.902, 1.1, 16.494], [0.559, 9.262, 18.526], [7.283, 3.284, 12.424], [4.306, 3.855, 17.461], [7.74, 5.87, 16.863], [8.196, 9.294, 20.603], [9.802, 9.015, 16.748]]}, "run_times": ["melt and quench of 2 cells with the learned potential PET-MAD, 64 runs (162 atoms): 1,970 to 12,846 s each on 4 vCPUs (AMD EPYC, Intel Xeon).", "r²SCAN relaxation, 128 runs (162 atoms): 371 to 2,532 s each on 16 vCPUs (AMD EPYC, Intel Xeon).", "HSE06 single point, 4 runs (162 atoms): 584 to 1,464 s each on 16 vCPUs (AMD EPYC, Intel Xeon)."]}